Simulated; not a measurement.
{"formula": "Zr5TiIn4", "space_group": "P4/mmm", "property": "electric field gradients and quadrupole couplings", "method": {"name": "r²SCAN", "program": "dft", "known_error": "In our tests on 74 crystals, 83 quadrupole couplings of various elements lay typically 10% from the measured ones, and within 25% four times in five, though small ones can be far off."}, "notes": ["The gradients are for atoms at rest. Vzz is the tensor's principal value of largest size. A coupling is the size of eQVzz/h, for the isotope's tabulated quadrupole moment Q (Stone, IAEA, INDC(NDS)-0833, 2021). A site's number counts its element's sites in the structure's order.", "Spin–orbit coupling is left out, which can move the gradients at and beside In. In our tests it moved some heavy elements' by next to nothing, and Bi's in Bi₂Se₃ by over half."], "caution": "Some of these results are doubtful; see the notes after them.", "structure": {"cell": {"a": 3.13, "c": 22.194}, "sites": [["Zr", "1a", 0, 0, 0], ["Zr", "2g", 0, 0, 0.2005], ["Zr", "2g", 0, 0, 0.4063], ["Ti", "1d", 0.5, 0.5, 0.5], ["In", "2h", 0.5, 0.5, 0.1004], ["In", "2h", 0.5, 0.5, 0.3011]], "relaxed_in": "r²SCAN", "starting_structure": "a calculated one from the Alexandria database"}, "values": {"sites": {"Zr1": {"Vzz_1e21_V_per_m2": 5.27, "asymmetry": 0.0, "isotope": "91Zr", "quadrupole_coupling_size_MHz": 22.4, "highest_NQR_line_MHz": 6.73}, "Zr2": {"Vzz_1e21_V_per_m2": 5.06, "asymmetry": 0.0, "isotope": "91Zr", "quadrupole_coupling_size_MHz": 21.5, "highest_NQR_line_MHz": 6.46}, "Zr3": {"Vzz_1e21_V_per_m2": 0.81, "asymmetry": 0.0, "isotope": "91Zr", "quadrupole_coupling_size_MHz": 3.45, "highest_NQR_line_MHz": 1.04}, "Ti": {"Vzz_1e21_V_per_m2": -0.05, "asymmetry": 0.0, "isotope": "49Ti", "quadrupole_coupling_size_MHz": 0.293, "highest_NQR_line_MHz": 0.063}, "In1": {"Vzz_1e21_V_per_m2": -14.5, "asymmetry": 0.0, "Vzz_axis": "along c", "isotope": "115In", "quadrupole_coupling_size_MHz": 271, "highest_NQR_line_MHz": 45.2}, "In2": {"Vzz_1e21_V_per_m2": -13.3, "asymmetry": 0.0, "Vzz_axis": "along c", "isotope": "115In", "quadrupole_coupling_size_MHz": 249, "highest_NQR_line_MHz": 41.5}}}, "ground_state": {"method": "r²SCAN", "program": "dft", "energy_above_hull_meV_per_atom": 39, "magnetic_order": "none"}, "notes_on_the_results": {"notes": ["By Löwdin's projections, In1's p orbital along the axis of Vzz holds 0.96 electrons, and the two across it 0.72 each on average; In2's p orbital along the axis of Vzz holds 0.96 electrons, and the two across it 0.73 each on average. These counts move charge from anions to cations, so they compare only between sites with like neighbours, and to about 0.03 electron. In our tests such counts followed large changes of a gradient, but not always those of about 10%.", "At Zr1, Zr2, Zr3 and Ti, a coarser mesh of k-points may change the gradient by up to a quarter, or by 0.04 × 10²¹ V/m² where it is small."]}, "run_times": {"this_property": ["r²SCAN single point with electric field gradients (10 atoms, 2,028 k-points): 19 s on 16 vCPUs (AMD EPYC).", "r²SCAN single point with electric field gradients (10 atoms, 800 k-points): 26 s on 4 vCPUs (AMD EPYC).", "r²SCAN single point (10 atoms, 484 k-points): 28 s on 4 vCPUs (AMD EPYC).", "Together these used 8.7 vCPU-minutes."]}}